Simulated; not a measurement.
{"formula": "MgCu2", "space_group": "Fd-3m", "property": "the elastic constants, and the bulk, shear and Young's moduli", "method": {"name": "small strains, starting from the crystal as relaxed in optB88-vdW", "program": "VASP 6.6.1", "run_in": "optB88-vdW", "as_run": ["The strained cells have a Gaussian smearing of 0.1 eV, on a k-mesh whose supercell is about 100 Å across.", "VASP strained the relaxed crystal, in optB88-vdW."], "in_general": "The cell is strained slightly along each independent direction, its atoms are relaxed, and the elastic constants are read from the stresses, in the ground state's own method and magnetic order. The moduli are Hill's means for a dense polycrystal at 0 K. They say how a perfect crystal gives at first, and nothing of when it yields or breaks. Our DFT code, VASP or ABINIT gives the forces and stresses, and our own scripts fit the constants to them. Outside our DFT code they also relax the atoms, and they correct VASP's stress for its cutoff."}, "notes": ["VASP strained the relaxed crystal, in optB88-vdW."], "values": {"bulk_modulus_in_GPa": 92, "shear_modulus_in_GPa": 35, "Young's_modulus_in_GPa": 94}, "structure": {"origin_choice": 2, "cell": {"a": 7.03}, "sites": [["Mg", "8a", 0.125, 0.125, 0.125], ["Cu", "16d", 0.5, 0.5, 0.5]], "relaxed_in": "optB88-vdW", "starting_structure": "a measured one from the Crystallography Open Database"}, "notes_on_the_results": {"notes": ["Elastic constants in GPa (atoms relaxed under strains of about 2%): C₁₁ = 127, C₁₂ = 74.6, C₄₄ = 43.1.", "A polycrystal, by Hill's mean: bulk modulus 92.0 GPa, shear modulus 35.3 GPa, Young's modulus 93.8 GPa, Poisson's ratio 0.33.", "The strained cells have a Gaussian smearing of 0.1 eV, on a k-mesh whose supercell is about 100 Å across. A Gaussian smearing of 0.1 eV, as here, can hide a softness that comes from flat bands at the Fermi level, and this calculation tests neither that width nor its k-mesh."]}, "run_times": {"this_calculation": ["The learned potential PET-OMat, finite-difference Hessian to precondition DFT's relaxation, 2 runs (6 atoms): 6 to 7 s each on 4 vCPUs (AMD EPYC).", "VASP, optB88-vdW relaxation in a fixed cell for the elastic constants, 2 runs (6 atoms, 21×21×21 k-mesh): 34 min (2 steps) and 36 min (3 steps) on 16 vCPUs (AMD EPYC).", "Together these used 19 vCPU-hours."]}}